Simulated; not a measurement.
{"material": "amorphous SiO₂/largely crystalline HfO₂ with an oxide layer of 75% Y and 25% Eu", "family": "dipole layers between amorphous silica and largely crystalline hafnia", "design": {"dopant": "Y", "codopant": "Eu", "share": 25}, "added_cations_1e14_per_cm2": {"Eu": 1.81, "Y": 5.44}, "method": "Learned potentials made this structure. NEP89 quenched the two films, and PET-MAD relaxed them, and then, with every mass set to 25 u, melted the middle of the stack at 5000 K, held it at 3200 K for 4.5 ps, cooled it to 1400 K in 9 ps and then to 100 K, and relaxed it. r²SCAN in VASP at 420 eV (PAW, Γ point, dipole correction) then relaxed it for up to 12 steps, towards 0.12 eV/Å. Atoms tagged 0 stayed where the potentials put them, and those tagged 2 moved as one body. A threshold shift is the vacuum step of a blank, which is the same stack with a layer of HfO₂, less this stack's. The learned potential is poor for open 4f shells, so it melted Y in place of Eu, and only the DFT relaxation tells the two apart. There Eu is trivalent, with its 4f electrons held in the core, so their levels are left out of the gap. Our DFT code has no PAW file of Eu, Gd or Yb with 4f in the core, so VASP calculated these cells. The undoped ones are our DFT code's.", "check_against_measurements": "This method missed its check: for six elements, differences between mean shifts were 0.32 V off, where 0.25 was allowed and predicting no change gives 0.44. That supports a large change's direction, and not its size. The other quantities are unchecked. No measured shift was compared for Eu. Measured with Y alone, in other stacks: −0.14 V for 0.1 nm of its oxide, and −0.22 V for 0.7 nm (Zheng et al., IEEE Transactions on Electron Devices, 2022).", "limits": "There is no silicon channel, gate metal or fixed charge, and the layer was put at the interface by hand. The potentials have no explicit long-range electrostatics. PET-MAD's energies favour large dipoles more than r²SCAN's do, so it probably exaggerates differences between layers. The slab's free faces can set its gap. The melt's height is fixed by an assumed volume for each oxide, which the added thickness mostly repeats.", "note": "This is one small glass. Its step scatters from glass to glass by 0.6 to 1.2 V, depending on the layer, so only the mean of many is a prediction. A state's shares are of its weight inside VASP's PAW spheres, and another division would give other shares.", "zero_of_the_shifts": "The blank only adds HfO₂ to HfO₂, which should shift nothing, yet its vacuum step lies 0.26 ± 0.05 V from that of the stack with no layer, for an unknown cause. So the zero of these shifts is unsure by about that much, and those from the blank were mostly more negative than the measured ones.", "threshold_shift_of_all_cells_V": {"mean": -0.601, "standard_error": 0.073, "cells": 128, "mean_from_the_stack_with_no_layer": -0.336}, "r2SCAN": {"vacuum_step_hafnia_less_silica_eV": -0.774, "slab_gap_eV": 4.516, "highest_filled_state_shares": {"O": 0.9, "Si": 0.0, "Hf": 0.04, "Y": 0.03, "Eu": 0.03}, "lowest_empty_state_shares": {"O": 0.26, "Si": 0.04, "Hf": 0.25, "Y": 0.31, "Eu": 0.14}, "threshold_shift_V": -0.608, "largest_force_left_eV_per_angstrom": 0.841, "dopants": {"Eu": {"effective_coordination_number": 5.93, "oxygen_bond_angstrom": 2.32, "share_of_its_oxygens_on_Si": 0.23, "share_of_its_oxygens_on_Hf": 0.62}, "Y": {"effective_coordination_number": 5.43, "oxygen_bond_angstrom": 2.257, "share_of_its_oxygens_on_Si": 0.28, "share_of_its_oxygens_on_Hf": 0.68}}, "Si_O_Si_bridges": 44, "oxygens_on_one_Si": 8, "O_O_bonds": 0}, "structure_from_the_learned_potentials": {"cell_angstrom": [10.5, 10.5, 29.0], "elements": "O O O O O O O O Si O Si O O O Si O Si O O Si O Si O O Si Si Si O O O Si O O O Si O Si O O O Si O O O O O O O O Si Si Si Si O Si O O O O Si O O Si O Si O Si O O O Si Si Hf O O Hf Hf O O O O Hf O O O O O Hf O Hf O O O O Hf O O Hf O Hf O Hf O O O O O O Hf O O O O Hf Hf Hf O Hf O O Hf O O O Hf O Hf O O O Hf Hf O O Hf O Hf O O O Hf O Hf O Y O O Y O O Eu Y O O Y O O Y O O O Eu O Y", "tags": "00101010110110110010100000011110010101010110100010100010111100111010101121212222121221211112112121121212221122221211212211212212212211211112121111111111111111111111", "positions_angstrom": [[5.346, 7.885, 5.637], [6.791, 5.822, 6.038], [8.696, 9.779, 10.04], [0.037, 2.566, 6.853], [7.966, 5.491, 12.913], [3.437, 4.273, 8.272], [3.114, 5.893, 11.479], [1.665, 0.792, 5.885], [4.392, 5.511, 12.414], [7.485, 1.549, 10.565], [1.586, 2.216, 6.647], [7.434, 5.341, 10.149], [0.502, 6.33, 11.878], [2.336, 8.826, 7.384], [8.415, 0.8, 9.459], [4.853, 3.985, 12.054], [7.77, 0.373, 6.486], [4.191, 5.452, 6.014], [7.459, 1.827, 13.289], [1.474, 7.513, 7.86], [2.494, 0.205, 11.248], [8.383, 5.905, 6.307], [7.542, 0.557, 8.082], [5.347, 9.317, 7.834], [9.937, 8.491, 6.097], [5.214, 8.133, 8.948], [2.143, 9.734, 6.023], [9.525, 1.338, 15.159], [5.719, 6.386, 11.921], [4.057, 8.653, 10.018], [1.702, 1.272, 12.216], [5.153, 6.782, 8.033], [8.458, 3.424, 8.173], [4.36, 9.328, 12.644], [2.932, 2.97, 9.087], [7.029, 9.93, 12.019], [5.375, 6.476, 6.436], [8.135, 7.582, 11.609], [8.534, 5.994, 7.933], [4.308, 5.616, 14.024], [9.028, 3.075, 6.675], [6.555, 0.055, 15.651], [9.696, 4.223, 10.076], [8.937, 9.77, 6.187], [2.12, 8.276, 11.741], [9.098, 7.178, 5.561], [3.725, 9.862, 5.582], [1.899, 6.135, 7.08], [9.836, 1.598, 9.382], [8.52, 4.809, 9.043], [7.576, 8.936, 10.848], [2.922, 4.879, 6.841], [5.168, 9.394, 6.205], [10.449, 7.977, 7.552], [0.064, 0.222, 14.741], [0.84, 8.941, 5.318], [6.568, 8.212, 9.82], [1.545, 3.383, 9.823], [1.196, 0.619, 13.609], [4.257, 2.541, 11.713], [6.382, 10.398, 5.772], [2.355, 1.893, 8.034], [1.795, 6.822, 11.084], [4.02, 2.442, 10.109], [6.88, 1.1, 12.022], [8.192, 1.866, 5.978], [3.341, 9.273, 11.394], [2.261, 3.598, 6.05], [1.63, 7.092, 9.448], [8.988, 4.465, 5.823], [0.068, 2.838, 10.205], [7.285, 6.084, 11.584], [4.016, 2.167, 23.256], [9.376, 7.469, 19.761], [2.727, 3.92, 23.626], [5.601, 7.353, 18.38], [1.35, 3.919, 22.157], [0.228, 9.169, 21.86], [8.008, 5.662, 21.666], [8.002, 9.164, 21.665], [6.85, 3.884, 19.865], [4.012, 9.167, 23.257], [1.802, 5.78, 18.068], [5.481, 5.668, 21.859], [5.166, 7.417, 23.678], [4.159, 8.901, 17.767], [2.754, 9.167, 21.674], [5.765, 3.924, 17.999], [1.856, 3.989, 15.986], [5.005, 9.338, 14.528], [9.583, 9.195, 17.805], [7.972, 7.416, 23.618], [6.864, 0.376, 19.91], [4.177, 7.368, 19.817], [1.349, 7.42, 22.158], [6.977, 2.184, 17.856], [2.721, 0.417, 23.628], [3.053, 9.171, 19.652], [1.612, 7.417, 20.019], [4.018, 5.667, 23.254], [9.386, 0.363, 19.83], [6.601, 3.919, 22.152], [1.712, 3.892, 19.979], [10.413, 7.42, 23.682], [5.168, 3.918, 23.679], [2.724, 7.42, 23.63], [1.767, 1.944, 17.997], [9.69, 5.781, 17.927], [9.261, 9.167, 23.249], [2.758, 5.671, 21.673], [0.23, 2.169, 21.86], [5.477, 9.169, 21.862], [6.896, 5.772, 18.034], [9.263, 2.168, 23.25], [2.534, 9.143, 16.38], [0.289, 0.427, 18.394], [5.164, 0.418, 23.681], [3.076, 2.202, 19.532], [7.971, 0.42, 23.614], [10.411, 0.418, 23.678], [0.393, 7.364, 18.285], [3.572, 8.048, 15.11], [7.974, 3.92, 23.627], [6.826, 7.437, 20.034], [6.594, 0.419, 22.149], [8.005, 2.176, 21.666], [8.216, 9.164, 19.56], [0.233, 5.67, 21.865], [10.415, 3.917, 23.68], [1.589, 0.454, 20.059], [1.348, 0.419, 22.156], [9.262, 5.666, 23.252], [6.414, 3.968, 15.963], [6.909, 8.918, 17.936], [6.597, 7.419, 22.148], [4.332, 2.342, 17.553], [3.053, 5.612, 19.586], [1.633, 9.242, 18.238], [4.1, 0.423, 19.553], [2.756, 2.165, 21.674], [8.332, 5.649, 19.513], [5.478, 2.169, 21.861], [8.252, 2.176, 19.5], [9.362, 3.907, 19.709], [8.153, 8.827, 15.976], [2.891, 2.342, 12.603], [3.812, 0.127, 15.584], [5.612, 0.382, 17.91], [1.278, 7.548, 16.306], [9.648, 2.036, 17.935], [6.725, 5.797, 14.806], [2.709, 2.064, 16.019], [8.636, 6.865, 15.161], [6.232, 7.911, 15.19], [7.529, 2.028, 15.42], [4.229, 3.944, 19.525], [4.407, 5.77, 17.594], [9.676, 7.191, 13.328], [5.273, 1.354, 12.034], [1.087, 0.142, 16.078], [0.407, 2.066, 11.623], [0.428, 3.927, 18.065], [9.839, 9.301, 14.387], [2.86, 5.904, 15.926]]}, "structure_after_r2SCAN": {"cell_angstrom": [10.5, 10.5, 29.0], "elements": "O O O O O O O O Si O Si O O O Si O Si O O Si O Si O O Si Si Si O O O Si O O O Si O Si O O O Si O O O O O O O O Si Si Si Si O Si O O O O Si O O Si O Si O Si O O O Si Si Hf O O Hf Hf O O O O Hf O O O O O Hf O Hf O O O O Hf O O Hf O Hf O Hf O O O O O O Hf O O O O Hf Hf Hf O Hf O O Hf O O O Hf O Hf O O O Hf Hf O O Hf O Hf O O O Hf O Hf O Y O O Y O O Eu Y O O Y O O Y O O O Eu O Y", "tags": "00101010110110110010100000011110010101010110100010100010111100111010101121212222121221211112112121121212221122221211212211212212212211211112121111111111111111111111", "positions_angstrom": [[5.346, 7.885, 5.637], [6.791, 5.822, 6.038], [8.72, 9.722, 10.0], [0.037, 2.566, 6.853], [8.21, 5.289, 12.808], [3.437, 4.273, 8.272], [3.356, 5.932, 11.22], [1.665, 0.792, 5.885], [4.481, 5.385, 12.253], [7.48, 1.483, 10.51], [1.586, 2.216, 6.647], [7.409, 5.296, 10.122], [0.8, 5.98, 11.944], [2.336, 8.826, 7.384], [8.442, 0.75, 9.439], [4.909, 3.876, 11.831], [7.77, 0.373, 6.486], [4.191, 5.452, 6.014], [7.597, 1.918, 13.145], [1.474, 7.513, 7.86], [2.348, 0.138, 11.057], [8.383, 5.905, 6.307], [7.542, 0.557, 8.082], [5.347, 9.317, 7.834], [9.937, 8.491, 6.097], [5.214, 8.133, 8.948], [2.143, 9.734, 6.023], [9.094, 0.357, 14.837], [5.902, 6.243, 12.092], [3.924, 8.59, 9.837], [1.666, 1.224, 12.064], [5.153, 6.782, 8.033], [8.458, 3.424, 8.173], [4.372, 9.346, 12.3], [2.932, 2.97, 9.087], [7.167, 9.888, 12.074], [5.375, 6.476, 6.436], [8.231, 7.485, 11.557], [8.534, 5.994, 7.933], [4.233, 5.308, 13.836], [9.028, 3.075, 6.675], [6.285, -0.089, 15.216], [9.715, 4.254, 10.048], [8.937, 9.77, 6.187], [2.097, 8.184, 11.654], [9.098, 7.178, 5.561], [3.725, 9.862, 5.582], [1.899, 6.135, 7.08], [9.843, 1.598, 9.367], [8.52, 4.809, 9.043], [7.652, 8.863, 10.878], [2.922, 4.879, 6.841], [5.168, 9.394, 6.205], [10.449, 7.977, 7.552], [-0.033, -0.253, 14.328], [0.84, 8.941, 5.318], [6.494, 8.248, 9.92], [1.553, 3.4, 9.813], [1.069, 0.565, 13.425], [4.31, 2.41, 11.645], [6.382, 10.398, 5.772], [2.355, 1.893, 8.034], [1.888, 6.7, 11.018], [3.982, 2.295, 10.064], [6.969, 1.057, 11.999], [8.192, 1.866, 5.978], [3.23, 9.226, 11.183], [2.261, 3.598, 6.05], [1.571, 7.028, 9.421], [8.988, 4.465, 5.823], [0.062, 2.864, 10.167], [7.449, 5.999, 11.588], [3.82, 1.853, 22.653], [9.184, 7.154, 19.172], [2.531, 3.606, 23.023], [5.436, 7.084, 17.817], [1.154, 3.604, 21.553], [0.032, 8.855, 21.256], [7.812, 5.348, 21.062], [7.806, 8.85, 21.062], [6.652, 3.656, 19.303], [3.817, 8.853, 22.653], [1.619, 5.534, 17.49], [5.285, 5.354, 21.255], [4.971, 7.103, 23.074], [3.96, 8.544, 17.209], [2.558, 8.853, 21.07], [5.53, 3.636, 17.516], [1.632, 3.697, 15.412], [4.903, 9.136, 14.176], [9.41, 8.89, 17.277], [7.776, 7.102, 23.014], [6.679, 0.052, 19.376], [3.997, 7.064, 19.254], [1.154, 7.106, 21.555], [6.714, 1.869, 17.442], [2.526, 0.103, 23.024], [2.844, 8.824, 19.074], [1.411, 7.095, 19.44], [3.822, 5.353, 22.651], [9.194, 0.087, 19.219], [6.406, 3.604, 21.548], [1.518, 3.586, 19.387], [10.217, 7.106, 23.078], [4.973, 3.603, 23.075], [2.528, 7.106, 23.026], [1.557, 1.627, 17.417], [9.48, 5.46, 17.365], [9.065, 8.853, 22.646], [2.562, 5.357, 21.069], [0.035, 1.855, 21.257], [5.281, 8.855, 21.258], [6.724, 5.514, 17.4], [9.067, 1.854, 22.646], [2.36, 8.776, 15.825], [0.114, 0.106, 17.777], [4.968, 0.104, 23.077], [2.863, 1.904, 18.954], [7.775, 0.106, 23.01], [10.215, 0.104, 23.074], [0.146, 7.051, 17.712], [3.444, 7.775, 14.555], [7.778, 3.606, 23.023], [6.649, 7.118, 19.437], [6.398, 0.105, 21.545], [7.809, 1.862, 21.062], [8.033, 8.876, 18.992], [0.038, 5.356, 21.262], [10.22, 3.602, 23.076], [1.364, 0.113, 19.45], [1.152, 0.104, 21.553], [9.067, 5.352, 22.648], [6.245, 3.619, 15.572], [6.727, 8.681, 17.406], [6.401, 7.105, 21.544], [4.1, 2.084, 17.028], [2.873, 5.319, 19.015], [1.426, 8.845, 17.658], [3.846, 0.1, 18.978], [2.56, 1.851, 21.071], [8.123, 5.342, 18.927], [5.282, 1.855, 21.257], [8.073, 1.855, 18.958], [9.141, 3.583, 19.122], [8.016, 8.787, 15.432], [2.947, 2.159, 12.56], [3.588, -0.185, 15.193], [5.366, 0.084, 17.4], [1.05, 7.164, 15.576], [9.374, 1.707, 17.266], [6.723, 5.574, 14.611], [2.526, 1.768, 15.436], [8.56, 6.749, 15.06], [6.104, 7.715, 14.837], [7.511, 1.784, 15.278], [4.015, 3.625, 19.023], [4.228, 5.441, 17.136], [10.006, 6.736, 13.5], [5.357, 1.283, 12.041], [0.91, -0.21, 15.7], [0.41, 2.114, 11.58], [0.249, 3.619, 17.478], [10.064, 8.813, 13.756], [2.713, 5.57, 15.437]]}, "run_times": ["melt and quench of 2 cells with the learned potential PET-MAD, 64 runs (164 atoms): 2,312 to 5,777 s each on 4 vCPUs (AMD EPYC, Intel Xeon).", "r²SCAN relaxation in VASP, 128 runs (164 atoms): 1,114 to 4,416 s each on 16 vCPUs (AMD EPYC, Intel Xeon).", "HSE06 single point in VASP, 4 runs (164 atoms): 1,417 to 2,151 s each on 16 vCPUs (AMD EPYC)."]}